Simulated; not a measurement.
{"formula": "BaAg2SiSe2S2", "space_group": "C2", "property": "Bader charges", "method": {"name": "r²SCAN+rVV10, with Bader's analysis of the density", "program": "our DFT code", "known_error": "In our tests on over 100 crystals, our DFT code's and VASP's mean charges of an element differed by 0.01 e in the median, and by about 0.3 e at most, in perchlorates, where our DFT code's match a calculation with all the electrons."}, "notes": ["A Bader charge is not an oxidation state: in a salt it's usually smaller, and in an alloy it also counts how the atoms share the space.", "Our own script averages the atoms' charges, and gives any maximum of the density on a bond between two like atoms of a non-metal or metalloid to those atoms.", "The remaining notes are on the crystal's structure and ground state.", "r²SCAN+rVV10 puts Cu's and Ag's filled d levels too high, so such a compound's gap is typically 0.6 to 1.1 eV too narrow, and can close."], "values": {"mean_charges_e": {"Ag": 0.36, "Ba": 1.51, "Si": 2.49, "Se": -1.1, "S": -1.25}, "mean_basin_volumes_Å3": {"Ag": 22.2, "Ba": 26.4, "Si": 6.7, "Se": 30.5, "S": 27.4}}, "structure": {"cell": {"a": 10.549, "b": 6.901, "c": 6.897, "beta": 129.69}, "sites": [["Ag", "4c", 0.25, 0, 0.263], ["Ba", "2a", 0, 0.5141, 0], ["Si", "2b", 0, 0.9881, 0.5], ["Se", "4c", 0.1486, 0.1872, 0.8414], ["S", "4c", 0.1537, 0.8131, 0.4725]], "relaxed_in": "r²SCAN+rVV10", "starting_structure": "a calculated one from the Open Quantum Materials Database"}, "ground_state": {"method": "r²SCAN+rVV10", "program": "our DFT code", "energy_above_hull_meV_per_atom": 13, "magnetic_order": "none"}, "run_times": {"this_property": ["Our DFT code, r²SCAN+rVV10 single point with Bader charges (8 atoms, 192 k-points): 35 s on 4 vCPUs (AMD EPYC)."]}}